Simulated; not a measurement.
{"formula": "Sr3SnTe4", "space_group": "P4/mmm", "property": "Mössbauer parameters", "of": {"nucleus": "119Sn"}, "method": {"name": "r²SCAN+rVV10", "program": "dft", "known_error": "In our tests its isomer shifts missed 27 measured ones by 0.12 mm/s on average, and its splittings were typically a quarter off, and too large for tin(II)."}, "notes": ["The parameters are for atoms at rest. Velocities are for the γ ray of 23.87 keV. The splitting has the sign of eQVzz, for the excited level's tabulated quadrupole moment Q of −132 mb (Stone, IAEA, INDC(NDS)-0833, 2021).", "The isomer shift is against CaSnO₃ or SnO₂, from the density at the nucleus by a straight line that is fitted to the measured shifts of 27 sites. How well it ranks similar crystals hasn't been tested.", "Spin–orbit coupling is left out, which can move the gradients at and beside Sn and Te. In our tests it moved some heavy elements' by next to nothing, and Bi's in Bi₂Se₃ by over half.", "The remaining notes are on the crystal's structure and ground state.", "Without spin–orbit coupling, a narrow gap in r²SCAN+rVV10 of a compound of Sb, Te, Hg or Tl can be too wide as well as too narrow.", "With spin–orbit coupling a gap in r²SCAN+rVV10 is usually too narrow, so it needn't be nearer the real one than the gap without."], "structure": {"cell": {"a": 4.657, "c": 13.226}, "sites": [["Sr", "1a", 0, 0, 0], ["Sr", "2h", 0.5, 0.5, 0.2523], ["Sn", "1b", 0, 0, 0.5], ["Te", "1c", 0.5, 0.5, 0], ["Te", "1d", 0.5, 0.5, 0.5], ["Te", "2g", 0, 0, 0.2547]], "relaxed_in": "r²SCAN+rVV10", "starting_structure": "a calculated one, made by putting other elements into a structure from the Materials Project or the Crystallography Open Database and relaxing it with the learned potential PET-OMat"}, "values": {"sites": {"Sn": {"isomer_shift_mm_per_s": 3.7, "quadrupole_splitting_mm_per_s": -0.13, "Vzz_1e21_V_per_m2": 1.58, "asymmetry": 0, "Vzz_axis": "along c (towards a neighbouring Te)"}}}, "ground_state": {"method": "r²SCAN+rVV10", "program": "dft", "energy_above_hull_meV_per_atom": 24, "magnetic_order": "none"}, "notes_on_the_results": {"notes": ["By Löwdin's projections, Sn's valence shell holds 1.91 s and 1.78 p electrons, of which the p orbital along the axis of Vzz holds 0.58 electrons, and the two across it 0.60 each on average. These counts move charge from anions to cations, so they compare only between sites with like neighbours, and to about 0.03 electron. In our tests an imbalance of under 0.2 electron followed the gradient poorly. In a few test crystals an s electron was worth about +3.6 mm/s of shift, and a p electron −0.4."]}, "run_times": {"this_property": ["r²SCAN+rVV10 single point with electric field gradients (8 atoms, 128 k-points): 16 s on 4 vCPUs (AMD EPYC).", "r²SCAN+rVV10 single point (8 atoms, 128 k-points): 21 s on 4 vCPUs (AMD EPYC).", "Together these used 2.5 vCPU-minutes."]}}